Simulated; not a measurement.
{"formula": "RbNa2PS4", "space_group": "P-42_1c", "property": "relaxed structure and formation energy", "method": {"name": "r²SCAN+rVV10", "program": "dft"}, "notes": ["The hull is built from a list of measured and predicted phases of these elements, in the same method. Most of those were relaxed by a learned potential and then loosely by DFT, which in a few left the potential's cell as it was.", "The formation energy is relative to bcc Rb, bcc Na, black P (measured enthalpies usually start from red P or else from white P, which lies higher) and orthorhombic S₈.", "Our list of phases has no other structure of this formula, so none was compared.", "The gap in r²SCAN+rVV10 is typically 20 to 30% too narrow, by our tests."], "caution": "Some of these results are doubtful; see the notes after them.", "structure": {"cell": {"a": 6.859, "c": 8.002}, "sites": [["Rb", "2a", 0, 0, 0], ["Na", "4d", 0, 0.5, 0.1262], ["P", "2b", 0, 0, 0.5], ["S", "8e", 0.1436, 0.2048, 0.3587]], "relaxed_in": "r²SCAN+rVV10", "before_relaxation": {"source": "a calculated one, made by putting other elements into a structure from the Materials Project or the Crystallography Open Database and relaxing it with the learned potential PET-OMat", "space_group": "P-42_1c", "cell": {"a": 7.029, "c": 8.465}, "sites": [["Rb", "2a", 0, 0, 0], ["Na", "4d", 0, 0.5, 0.1907], ["P", "2b", 0, 0, 0.5], ["S", "8e", 0.1552, 0.1875, 0.3635]]}}, "values": {"formation_energy_eV_per_atom": -1.112, "energy_above_hull_meV_per_atom": 0, "cohesive_energy_eV_per_atom": 3.48, "band_gap_eV": 2.84, "gap_is_direct": true, "least_direct_gap_eV": 2.84, "density_g_per_cm3": 2.56, "volume_Å3_per_atom": 23.53, "magnetic_order": "none", "dimensions_of_bonding": 3, "is_polar": false, "nearest_neighbours_Å": {"P–S": 2.05, "Na–S": 2.82, "Rb–S": 3.34}, "neighbours": {"Rb": "8 S (4 at 3.34 and 4 at 3.37 Å) [RbS₈ triangular dodecahedron]", "Na": "6 S (2 at 2.82, 2 at 2.92 and 2 at 3.11 Å)", "P": "4 S at 2.05 Å", "S": "1 P at 2.05 Å, 3 Na (1 at 2.82, 1 at 2.92 and 1 at 3.11 Å) and 2 Rb at 3.34 and 3.37 Å"}, "shortest_distances_of_other_pairs_Å": {"Rb–Na": 3.58}, "lowest_mixture_of_other_formulas": [{"formula": "Na3PS4", "space_group": "P-42_1c", "share_of_atoms": 0.667, "formation_energy_eV_per_atom": -1.061, "structure_is_from": "the Materials Project"}, {"formula": "Rb3PS4", "space_group": "Pnma", "share_of_atoms": 0.333, "formation_energy_eV_per_atom": -1.205, "structure_is_from": "the Materials Project"}], "energy_above_that_mixture_meV_per_atom": -3}, "notes_on_the_results": {"notes": ["DFT reaches this structure both by itself and after a learned potential has taken the relaxation's first steps. No distortion of lower symmetry was looked for, except any that an order of spins or orbitals brings, so the crystal may be unstable against one.", "The crystal's relaxation moved far from the starting structure.", "Through its 6 S, Na shares edges with 2 Na and 2 P, and corners with 8 Na (Na–S–Na 125 to 132°) and 2 P. Through its 4 S, P shares edges with 4 Na, and corners with 4 Na. That count leaves out Rb.", "No moments survive from a start with parallel spins.", "The band gap is direct, at Γ."], "on_the_method": {"known_error": "On compounds with a large volume per atom in our tests, it missed measured formation enthalpies by 0.06 eV per atom and volumes by 1.7% on average. Its competing phases and elements may have used any of our builds. Put on one zero, their energies agreed within 0.13 meV per atom in nine of ten, but about one magnetic run in fifty ended in another state."}}, "run_times": {"relaxation_and_ground_state": ["The learned potential PET-MAD, first guess at the structure, which DFT may not use (16 atoms): 20 s on 4 vCPUs (AMD EPYC).", "r²SCAN+rVV10 single point, 3 runs (16 atoms): from 22 s (96 k-points) to 29 s (36 k-points, spin-polarised) on 4 vCPUs (Intel Xeon), summing to 80 s.", "r²SCAN+rVV10 relaxation (16 atoms, 36 k-points, 5 steps): 6 s on 16 vCPUs (AMD EPYC).", "r²SCAN+rVV10 relaxation (16 atoms, 3×3×3 k-mesh, 6 steps): 39 s on 4 vCPUs (Intel Xeon).", "r²SCAN+rVV10 single point with band energies (16 atoms, 36 k-points, bands at 42 k-points): 6 s on 16 vCPUs (AMD EPYC).", "r²SCAN+rVV10 single point with band energies (16 atoms, 36 k-points, bands at 3 k-points): 16 s on 4 vCPUs (Intel Xeon).", "Together these used 14 vCPU-minutes."]}}